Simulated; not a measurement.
{"formula": "Sr2Mn(OH)6", "space_group": "P2_1/c", "property": "band gap", "method": {"name": "HSE06, without phonons or spin–orbit coupling", "program": "dft", "known_error": "In our tests on eight chalcogenides of divalent manganese, HSE06 missed the measured gap by 0.3 eV on average, and was about 1 eV too narrow in the one oxide."}, "notes": ["Excitations within a partly filled d shell can absorb light far below this gap.", "Coordinates of k are in the reciprocal axes of the conventional cell.", "The remaining notes are on the crystal's structure and ground state.", "r²SCAN+U can choose the wrong magnetic order, or give one to a crystal that really has none."], "structure": {"cell": {"a": 5.802, "b": 6.238, "c": 9.996, "beta": 125}, "sites": [["Sr", "4e", 0.2799, 0.0744, 0.747], ["Mn", "2a", 0, 0, 0], ["O", "4e", 0.1428, 0.0354, 0.2546], ["O", "4e", 0.229, 0.711, 0.0532], ["O", "4e", 0.3812, 0.2081, 0.0577], ["H", "4e", 0.2947, 0.5673, 0.8146], ["H", "4e", 0.309, 0.6996, 0.9914], ["H", "4e", 0.287, 0.1856, 0.4713]], "relaxed_in": "r²SCAN+U (U = 1.7 eV on Mn)", "starting_structure": "a measured one from the Crystallography Open Database"}, "values": {"band_gap_eV": 3.84, "gap_type": "indirect, but nearly direct", "valence_top_at": "zone-boundary point k = (0, 0, 0.5)", "conduction_bottom_at": "Γ", "least_direct_gap_eV": 3.86, "least_direct_gap_at": "Γ", "sizes_of_the_largest_moments_within_atomic_spheres_μB": {"Mn": 4.21}}, "ground_state": {"method": "r²SCAN+U", "program": "dft", "energy_above_hull_meV_per_atom": 0, "band_gap_eV": 2.87, "magnetic_order": "antiferromagnetic"}, "run_times": {"this_property": ["HSE06 single point with band energies (30 atoms, 30 k-points, bands at 6 k-points, spin-polarised): 52 s on 16 vCPUs (AMD EPYC)."]}}